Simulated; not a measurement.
{"formula": "SrNbO3", "space_group": "Pnma", "property": "band gap", "method": {"name": "HSE06, without phonons or spin–orbit coupling", "program": "dft", "known_error": "In our tests HSE06 closed several narrow gaps, of up to 0.3 eV, and an optical one of 0.75 eV. A zero can also be false where the real crystal has a lower symmetry."}, "notes": ["The calculation keeps the crystal's symmetry, so it could miss a gap that needs orbitals or charges to order, or atoms to pair."], "structure": {"cell": {"a": 5.694, "b": 8.063, "c": 5.699}, "sites": [["Sr", "4c", 0.0125, 0.25, 0.5008], ["Nb", "4a", 0, 0, 0], ["O", "4c", 0.4965, 0.25, 0.4665], ["O", "8d", 0.2257, 0.5171, 0.2744]], "relaxed_in": "r²SCAN", "starting_structure": "a measured one from the Crystallography Open Database"}, "values": {"band_gap_eV": 0.0}, "ground_state": {"method": "r²SCAN", "program": "dft", "energy_above_hull_meV_per_atom": 0, "band_gap_eV": 0.0, "magnetic_order": "none"}, "run_times": {"this_property": ["HSE06 single point with band energies (20 atoms, 64 k-points, bands at 2 k-points): 2.0 min on 16 vCPUs (Intel Xeon).", "HSE06 single point (20 atoms, 64 k-points): 2.3 min on 16 vCPUs (Intel Xeon).", "Together these used 69 vCPU-minutes."]}}